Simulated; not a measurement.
{"formula": "Co2HfGa", "space_group": "P4/mmm", "property": "relaxed structure and formation energy", "method": {"name": "r²SCAN", "program": "dft", "known_error": "On magnetic metals in our tests, it missed measured formation enthalpies by 0.08 eV per atom and volumes by 2% on average. Its competing phases and elements may have used any of our builds. Put on one zero, their energies agreed within 0.13 meV per atom in nine of ten, but about one magnetic run in fifty ended in another state."}, "notes": ["A learned potential took the relaxation's first steps, and DFT finished it. No distortion of lower symmetry was looked for, except any that an order of spins or orbitals brings, so the crystal may be unstable against one.", "The values with spin–orbit coupling rest on a further run, with no atom moved and the spins started along c. All the others leave it out.", "The hull is built from a list of measured and predicted phases of these elements, in the same method. Most of those were relaxed by a learned potential and then loosely by DFT, which in a few left the potential's cell as it was.", "In our tests the cohesive energies of 22 transition metals missed by 0.4 eV per atom on average, and a compound carries its elements' errors in proportion.", "The states at the Fermi level are averaged over about 0.1 eV.", "The formation energy is relative to ferromagnetic fcc Co (lower in r²SCAN than its usual form), hcp Hf and α-Ga.", "r²SCAN puts the magnetic metals Cr, Fe and Co too low in energy beside many of their compounds, so one that has been made can seem unstable, most of all where that element is among its competing phases. In our tests, the formation energies of CoSb, Co₂P, Zr₂Co, HfCo₂, FeGe, FeSi and Cr₃Si lay about 0.1 to 0.2 eV per atom above measured ones, but those of Pt's alloys with Cr or Fe (CrPt₃, FePt, FePt₃ and Fe₃Pt) lay about as far below.", "r²SCAN can give a metal moments that are too large, or that the real one lacks, and can choose the wrong order."], "values": {"formation_energy_eV_per_atom": -0.313, "energy_above_hull_meV_per_atom": 144, "cohesive_energy_eV_per_atom": 4.98, "band_gap_eV": 0.0, "states_at_fermi_level_per_eV_per_atom": 0.28, "unenhanced_sommerfeld_coefficient_mJ_per_K2_per_mol_of_atoms": 0.65, "density_g_per_cm3": 11.18, "volume_Å3_per_atom": 13.6, "magnetic_order": "ferromagnetic", "kind_of_order_is_decided_in_this_method": true, "net_moment_μB_per_formula_unit": 1.04, "formation_energy_with_spin_orbit_eV_per_atom": -0.319, "band_gap_with_spin_orbit_eV": 0.0, "states_at_fermi_level_with_spin_orbit_per_eV_per_atom": 0.28, "dimensions_of_bonding": 3, "is_polar": false, "nearest_neighbours_Å": {"Co–Ga": 2.61, "Co–Hf": 2.61}, "neighbours": {"Co": "4 Hf at 2.61 Å, 4 Ga at 2.61 Å and 4 Co at 2.95 Å", "Hf": "8 Co at 2.61 Å, 4 Ga at 2.95 Å and 2 Hf at 3.11 Å", "Ga": "8 Co at 2.61 Å and 4 Hf at 2.95 Å"}, "shortest_distances_of_other_pairs_Å": {"Ga–Ga": 3.11}, "lowest_mixture_of_other_formulas": [{"formula": "HfCoGa", "space_group": "P-62m", "share_of_atoms": 0.75, "formation_energy_eV_per_atom": -0.513, "structure_is_from": "the Materials Project"}, {"formula": "Co", "share_of_atoms": 0.25}], "energy_above_that_mixture_meV_per_atom": 72}, "measured": ["Measured on Co2HfGa (Heusler): saturation moment per atom 0.15 μB.", "Measured on Co2HfGa (Fm-3m): saturation moment per atom 0.15 μB."], "structure": {"cell": {"a": 4.179, "c": 3.115}, "sites": [["Co", "2e", 0, 0.5, 0.5], ["Hf", "1a", 0, 0, 0], ["Ga", "1c", 0.5, 0.5, 0]], "relaxed_in": "r²SCAN", "before_relaxation": {"source": "a calculated one from the Open Quantum Materials Database", "space_group": "P4/mmm", "cell": {"a": 4.063, "c": 3.312}, "sites": [["Co", "2e", 0, 0.5, 0.5], ["Hf", "1a", 0, 0, 0], ["Ga", "1c", 0.5, 0.5, 0]]}}, "notes_on_the_results": {"notes": ["The crystal lies 144 meV per atom above another structure of this formula, one from the Materials Project in space group Fm-3m. That structure has a formation energy of −0.457 eV per atom and 13.6 Å³ per atom, and is listed with 4 atoms in its primitive cell. On its own mesh of k-points, that structure's gap is zero in r²SCAN. The Materials Project or the COD lists a sample in that space group.", "Its electrons could fill whole bands, but these overlap the next by at least 1.82 eV."]}, "run_times": {"relaxation_and_ground_state": ["The learned potential PET-OMat, first guess at the structure, which DFT may not use (4 atoms): 7 s on 4 vCPUs (AMD EPYC).", "r²SCAN single point, 13 runs: from 8 s (4 atoms, 784 k-points, light settings) to 67 s (16 atoms, 196 k-points, spin-polarised, light settings) on 4 vCPUs (Intel Xeon), summing to 6.3 min.", "r²SCAN single point, 5 runs (spin-polarised): from 18 s (16 atoms, 256 k-points, light settings) to 61 s (16 atoms, 972 k-points) on 16 vCPUs (Intel Xeon), summing to 2.9 min.", "r²SCAN relaxation (4 atoms, 686 k-points, spin-polarised, 6 steps): 34 s on 4 vCPUs (Intel Xeon).", "r²SCAN relaxation, 5 runs (spin-polarised): from 15 s (4 atoms, 3,630 k-points, 4 steps) to 97 s (16 atoms, 972 k-points, 4 steps) on 16 vCPUs, summing to 3.1 min.", "r²SCAN single point (8 atoms, 392 k-points, spin-polarised, light settings): 3.1 min on 4 vCPUs (Intel Xeon).", "r²SCAN single point with band energies (4 atoms, 3,888 k-points, bands at 354 k-points, spin-polarised): 18 s on 16 vCPUs (Intel Xeon).", "r²SCAN single point with density of states (4 atoms, 2,662 k-points, spin-polarised): 53 s on 4 vCPUs (Intel Xeon).", "r²SCAN+SOC single point with density of states (4 atoms, 2,662 k-points): 34 s on 16 vCPUs (Intel Xeon).", "Together these used 2.6 vCPU-hours."]}}